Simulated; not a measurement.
{"formula": "CsCrPuCl6", "space_group": "C2", "property": "magnetic ground state among collinear orders", "method": {"name": "r²SCAN+U (U = 1 eV on Cr and 1 eV on Pu)", "program": "dft", "known_error": "On oxides and halides with a U in our tests, it told rightly whether a magnet has a net moment or is an antiferromagnet in 158 of 184, missed measured ordered moments by 0.3 μB on average, and gave an order to 10 of 11 that really have none."}, "notes": ["The moments are spins alone, and a site's is that within a sphere whose radius is about 0.4 of its atom's shortest bond.", "The values with spin–orbit coupling rest on a further run, with no atom moved and the spins started along c. All the others leave it out. A small change in an actinide's spin doesn't show that the coupling matters little.", "The moments on plutonium are the spins alone, without the orbital moment, which opposes the spin and is usually as large or larger. The real moments on plutonium, and their order, may be quite different, or they may vanish. With five 5f electrons plutonium's real moment is about 1 μB at most, and with six it is zero, so a larger spin here doesn't mean a larger real moment.", "In our tests on five chlorides and bromides, the gap in r²SCAN with a U was up to 1.5 eV too narrow.", "With a U, an order of the d orbitals can distort a crystal far more than it really does."], "caution": "Some of these results are doubtful; see the notes after them.", "structure": {"cell": {"a": 7.068, "b": 11.573, "c": 7.786, "beta": 93.31}, "sites": [["Cs", "2a", 0, 0, 0], ["Cr", "2b", 0, 0.6829, 0.5], ["Pu", "2b", 0, 0.3405, 0.5], ["Cl", "4c", 0.1337, 0.5334, 0.6839], ["Cl", "4c", 0.1712, 0.8281, 0.6725], ["Cl", "4c", 0.1929, 0.2008, 0.7216]], "relaxed_in": "r²SCAN+U (U = 1 eV on Cr and 1 eV on Pu)", "starting_structure": "a calculated one from the Alexandria database"}, "values": {"magnetic_order": "antiferromagnetic", "kind_of_order_is_decided_in_this_method": true, "net_moment_μB_per_formula_unit": 0.0, "site_moments_μB": {"Cr": [3.46, -3.46], "Pu": [4.69, -4.69]}, "with_spin_orbit": {"sizes_of_spin_moments_μB": {"Cr": 3.46, "Pu": 4.53}}, "without_it_on_the_same_k_points": {"sizes_of_spin_moments_μB": {"Cr": 3.46, "Pu": 4.69}}, "list_of_orders": [{"order": "the ground state's order (spins opposed in 1/3 of the Cr–Pu pairs at 3.97 Å and all of the Cr–Cr pairs at 7.78 Å)", "energy_meV_per_magnetic_atom": -2.1}, {"order": "spins opposed in 1/3 of the Cr–Pu pairs at 3.97 Å and none of the Cr–Cr pairs at 7.78 Å", "energy_meV_per_magnetic_atom": -2.1}, {"order": "spins opposed in 2/3 of the Cr–Pu pairs at 3.97 Å and none of the Cr–Cr pairs at 7.78 Å", "energy_meV_per_magnetic_atom": -1.2}, {"order": "spins opposed in all of the Cr–Pu pairs at 3.97 Å and all of the Cr–Cr pairs at 7.78 Å", "energy_meV_per_magnetic_atom": -0.3}, {"order": "Cr opposed to Pu (spins opposed in all of the Cr–Pu pairs at 3.97 Å and none of the Cr–Cr pairs at 7.78 Å)", "energy_meV_per_magnetic_atom": -0.3}, {"order": "parallel spins", "energy_meV_per_magnetic_atom": 0}]}, "ground_state": {"method": "r²SCAN+U", "program": "dft", "energy_above_hull_meV_per_atom": 37}, "notes_on_the_results": {"notes": ["By their coarse meshes of k-points, the list's energies can be several meV off.", "The crystal's relaxation began in space group P312 with 9 atoms in the primitive cell, and didn't keep that symmetry.", "Spins are opposed in 1/3 of the Cr–Pu pairs at 3.97 Å.", "This is the lowest state found from 12 collinear starts. The list's distances and energies, per Cr or Pu atom, are from rougher runs with fewer k-points, on the structure relaxed from parallel spins. With the two compared states relaxed and with the full k-points, this state lies 2.3 meV per Cr or Pu atom below parallel spins. The list leaves out further states, from −1.2 up.", "The electrons with a U may settle in several states, and this is the lowest that a search found in this cell. The orbitals with a U have less symmetry than the starting structure, and the atoms were free to follow."]}}